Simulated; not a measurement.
{"formula": "KFe2Se3", "space_group": "Cmcm", "property": "altermagnetism and spin splitting", "method": {"name": "r²SCAN", "program": "dft", "known_error": "Its classing of a given order agreed with a second analysis for all 137 antiferromagnets in our tests, so it is as sure as the calculated order and structure."}, "notes": ["The remaining notes are on the crystal's structure and ground state.", "r²SCAN can choose the wrong magnetic order, or give one to a crystal that really has none."], "caution": "The crystal's structure or ground state is in some doubt; see the notes after the results.", "structure": {"cell": {"a": 9.346, "b": 11.753, "c": 5.694}, "sites": [["K", "4c", 0, 0.1664, 0.25], ["Fe", "8e", 0.355, 0, 0], ["Se", "4c", 0, 0.6227, 0.25], ["Se", "8g", 0.2185, 0.8849, 0.25]], "relaxed_in": "r²SCAN", "starting_structure": "a calculated one from the Materials Project"}, "values": {"is_altermagnet": false, "largest_spin_moment_within_a_sphere_μB": 3.19, "best_other_order_less_best_altermagnet_meV_per_magnetic_atom": -5.5}, "measured": ["Measured: ordered moment 2.1 μB (for Fe, 5 K, neutron powder diffraction)."], "ground_state": {"method": "r²SCAN", "program": "dft", "energy_above_hull_meV_per_atom": 0, "magnetic_order": "antiferromagnetic"}, "notes_on_the_results": {"notes": ["In the calculated order, spins are parallel out to 2.71 Å, and opposed in all of the Fe–Fe pairs at 2.85 Å and in all at 3.93 Å. The real crystal's pattern can be another.", "It isn't an altermagnet, since a translation takes one spin's atoms to the other's, which makes the two spins' bands the same at every k-point. Of the orders that were searched, the best altermagnet lies 5.5 meV per Fe higher. That compares the best order of each sort on the structure and k-points of the search's rougher runs, and so leaves out what each gains by relaxing. The two oppose about the same shares of the near pairs of spins, so a list of orders by those shares may show them as one.", "The remaining notes are on the crystal's structure and ground state.", "Without a U, the gap in r²SCAN of a compound with moments on an open d shell can be several times too narrow."]}}